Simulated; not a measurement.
{"formula": "Ba3Sc2O5S", "space_group": "P4/mmm", "property": "Seebeck coefficient against doping and temperature", "of": {"carriers": "electrons"}, "method": {"name": "Boltzmann equation at a constant relaxation time, on HSE06's bands with spin–orbit coupling, as our own script fitted them to its levels and r²SCAN's", "program": "The DFT code and BoltzTraP2 26.3.1", "known_error": "In our only tests with gaps over 1 eV in r²SCAN, on three oxides and TiCoSb, whose gaps reach 2.2 eV, it fell short of all 14 measured coefficients, typically by a third. Our checks add no k-points between the lines that a note describes, so a value can occasionally be off by several times what they show, above all where many bands cross near an edge, as in a supercell."}, "notes": ["Each mass is that of one parabolic band with as many electrons and the same conductivity or Seebeck coefficient.", "The values without an axis are for grains of all orientations side by side.", "While one sign of carrier conducts, the coefficient depends on how the relaxation time changes with energy, and not on its length. The second set of values has scattering in proportion to the density of states, which in doped crystals missed measurements by more, nearly always falling short, and sometimes had the wrong sign.", "Doping only moves the Fermi level in the static crystal's bands, which is crude at 10²¹ per cm³. Phonon drag and polarons are left out, and whether the crystal can be so doped or so heated isn't calculated.", "The remaining notes are on the crystal's structure and ground state.", "The gap in r²SCAN is typically 20 to 30% too narrow, by our tests."], "values": {"net_doping_per_cm3": [1e+18, 1e+19, 1e+20, 1e+21], "seebeck_coefficient_microvolt_per_K": {"300 K": [-438, -244, -94, -33], "600 K": [-543, -348, -173, -63], "900 K": [-612, -415, -230, -88]}, "seebeck_coefficient_with_scattering_by_density_of_states_microvolt_per_K": {"300 K": [-391, -199, -45, -19], "600 K": [-474, -278, -101, -32], "900 K": [-531, -334, -150, -44]}, "seebeck_coefficient_by_axis_microvolt_per_K": {"a": {"300 K": [-440, -246, -96, -39], "600 K": [-548, -352, -179, -73], "900 K": [-622, -425, -240, -101]}, "c": {"300 K": [-436, -242, -92, -23], "600 K": [-538, -342, -166, -46], "900 K": [-600, -403, -216, -63]}}, "conductivity_over_relaxation_time_1e18_per_ohm_m_s": {"300 K": [0.044, 0.44, 4.1, 32], "600 K": [0.041, 0.41, 3.9, 32], "900 K": [0.038, 0.38, 3.7, 31]}, "conductivity_over_relaxation_time_by_axis_1e18_per_ohm_m_s": {"a": {"300 K": [0.036, 0.35, 3.4, 30], "600 K": [0.034, 0.34, 3.3, 30], "900 K": [0.033, 0.33, 3.2, 30]}, "c": {"300 K": [0.061, 0.61, 5.6, 37], "600 K": [0.056, 0.56, 5.2, 35], "900 K": [0.05, 0.5, 4.7, 33]}}, "fermi_level_above_the_conduction_band_bottom_eV": {"300 K": [-0.07, 0.0, 0.11, 0.38], "600 K": [-0.19, -0.07, 0.08, 0.37], "900 K": [-0.34, -0.16, 0.04, 0.36]}, "conductivity_mass_in_electron_masses": {"300 K": [0.64, 0.64, 0.68, 0.88], "600 K": [0.68, 0.68, 0.71, 0.89], "900 K": [0.73, 0.74, 0.76, 0.92]}, "seebeck_mass_in_electron_masses": {"300 K": [0.65, 0.65, 0.72, 1.1], "600 K": [0.74, 0.74, 0.82, 1.1], "900 K": [0.84, 0.84, 0.89, 1.0]}, "highest_power_factor_over_relaxation_time_1e10_W_per_m_K2_s": {"300 K": 4.3, "600 K": 14, "900 K": 26}, "doping_at_that_power_factor_per_cm3": {"300 K": 3e+20, "600 K": 4e+20, "900 K": 5e+20}, "seebeck_coefficient_at_that_power_factor_microvolt_per_K": {"300 K": -61, "600 K": -101, "900 K": -128}, "with_a_coefficient_of_at_least_100_microvolt_per_K": {"highest_power_factor_over_relaxation_time_1e10_W_per_m_K2_s": {"300 K": 3.6}, "doping_at_that_power_factor_per_cm3": {"300 K": 9e+19}, "seebeck_coefficient_at_that_power_factor_microvolt_per_K": {"300 K": -101}}, "gap_of_these_bands_eV": 3.76}, "structure": {"cell": {"a": 4.145, "c": 11.433}, "sites": [["Ba", "1a", 0, 0, 0], ["Ba", "2g", 0, 0, 0.3479], ["Sc", "2h", 0.5, 0.5, 0.1733], ["O", "1c", 0.5, 0.5, 0], ["O", "4i", 0, 0.5, 0.1979], ["S", "1d", 0.5, 0.5, 0.5]], "relaxed_in": "r²SCAN", "starting_structure": "a calculated one, made by putting other elements into a structure from the Materials Project or the Crystallography Open Database and relaxing it with the learned potential PET-OMat"}, "ground_state": {"method": "r²SCAN", "program": "dft", "energy_above_hull_meV_per_atom": 0, "magnetic_order": "none"}, "notes_on_the_results": {"notes": ["The bands are r²SCAN's, corrected by a fit to HSE06's own levels at 54 k-points. Near the edges the fit misses a point that is left out of it by about 7 meV, on average.", "The bands have a gap of 3.76 eV, against a gap of 3.13 eV in r²SCAN with spin–orbit coupling.", "Within 0.3 eV of their bottom, the conduction bands have minima at M (one valley) and at Γ (one valley, 0.14 eV higher). Valleys with a barrier of under 15 meV between them count as one. Where two bands cross, the interpolation can make the crossing look like a valley.", "The sums count the calculated bands' states within 1.2 eV of the band edges, with BoltzTraP2's limit on the Fermi function's argument (fd._FD_XMAX) set to 60. For the second set, our script finds the mean squared velocity at each energy in bins of 0.005 meV, on up to eight randomly shifted k-meshes.", "BoltzTraP2 interpolated the bands from 558 k-points that symmetry leaves distinct, and misses further points near the edges by about 1 meV. The crystal's lattice planes lie up to 11.4 Å apart, so each k-point near a band edge was put on a line of 16 across the zone, at right angles to those planes. As a check, the sums were repeated with lines of half as many, and with a Fourier series that is smoother from one line to the next, each time with other random shifts. That changes the given tables of Seebeck coefficients and conductivities by 1% or less, with a coefficient's size taken as at least 86 μV/K and at most 500.", "The highest power factor is sought among the dopings of 10¹⁷ to 10²¹ per cm³ that give the coefficient the carriers' own sign, and leave the Fermi level within 0.5 eV of the gap. At 300 K its coefficient is under 100 μV/K in size, so the carriers' own conduction of heat would leave a poor thermoelectric."]}, "run_times": {"this_property": ["r²SCAN+SOC single point with band energies, 4 runs (11 atoms, 50 k-points): from 7 s (bands at 18 k-points) to 20 s (bands at 93 k-points) on 16 vCPUs, summing to 48 s.", "r²SCAN+SOC single point with band energies, 2 runs (11 atoms, 50 k-points): 17 s (bands at 6 k-points) and 18 s (bands at 9 k-points) on 4 vCPUs (AMD EPYC).", "Gaussian-process model of a hybrid's correction to the bands, 3 runs: 1 to 2 s each on 4 vCPUs (AMD EPYC), summing to 4 s.", "HSE06+SOC single point with band energies, 2 runs (11 atoms, 16 k-points, light settings): 63 s (bands at 20 k-points) and 82 s (bands at 28 k-points) on 16 vCPUs (AMD EPYC).", "r²SCAN+SOC single point with band energies, 3 runs (11 atoms, 50 k-points, bands at 141 k-points): 27 to 66 s each on 16 vCPUs (Intel Xeon), summing to 2.0 min.", "BoltzTraP2, band interpolation and Boltzmann transport, 3 runs (11 atoms, 11 bands): from 29 s (301 irreducible k-points) to 34 s (558 irreducible k-points) on 4 vCPUs (AMD EPYC), summing to 95 s.", "BoltzTraP2, band interpolation and search for valleys (11 atoms, 11 bands, 141 irreducible k-points): 4 s on 4 vCPUs (AMD EPYC).", "Together these used 93 vCPU-minutes."]}}